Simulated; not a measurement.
{"material": "amorphous SiO₂/largely crystalline HfO₂ with an oxide layer of 75% Tl and 25% Lu", "family": "dipole layers between amorphous silica and largely crystalline hafnia", "design": {"dopant": "Tl", "codopant": "Lu", "share": 25}, "added_cations_1e14_per_cm2": {"Lu": 1.81, "Tl": 5.44}, "method": "Learned potentials made this structure. NEP89 quenched the two films, and PET-MAD relaxed them, and then, with every mass set to 25 u, melted the middle of the stack at 5000 K, held it at 3200 K for 4.5 ps, cooled it to 1400 K in 9 ps and then to 100 K, and relaxed it. r²SCAN at 500 eV (PAW, Γ point, dipole correction) then relaxed it for up to 12 steps, towards 0.12 eV/Å. Atoms tagged 0 stayed where the potentials put them, and those tagged 2 moved as one body. The undoped stacks' and crystalline oxides' values were calculated beforehand in the DFT code, with the same PAW files. A threshold shift is the vacuum step of a blank, which is the same stack with a layer of HfO₂, less this stack's.", "check_against_measurements": "This method missed its check: for six elements, differences between mean shifts were 0.32 V off, where 0.25 was allowed and predicting no change gives 0.44. That supports a large change's direction, and not its size. The other quantities are unchecked. No measured shift was compared for Lu. No measured shift was compared for Tl.", "limits": "There is no silicon channel, gate metal or fixed charge, and the layer was put at the interface by hand. The potentials have no explicit long-range electrostatics. PET-MAD's energies favour large dipoles more than r²SCAN's do, so it probably exaggerates differences between layers. The slab's free faces can set its gap. The melt's height is fixed by an assumed volume for each oxide, which the added thickness mostly repeats.", "note": "This is one small glass. Its step scatters from glass to glass by 0.6 to 1.2 V, depending on the layer, so only the mean of many is a prediction. A state's shares are as the DFT code divides it among the atoms, and another division would give other shares.", "zero_of_the_shifts": "The blank only adds HfO₂ to HfO₂, which should shift nothing, yet its vacuum step lies 0.26 ± 0.05 V from that of the stack with no layer, for an unknown cause. So the zero of these shifts is unsure by about that much, and those from the blank were mostly more negative than the measured ones.", "threshold_shift_of_all_cells_V": {"mean": -0.872, "standard_error": 0.071, "cells": 125, "mean_from_the_stack_with_no_layer": -0.607}, "r2SCAN": {"vacuum_step_hafnia_less_silica_eV": -0.583, "slab_gap_eV": 2.849, "highest_filled_state_shares": {"O": 0.58, "Si": 0.04, "Hf": 0.01, "Lu": 0.0, "Tl": 0.37}, "lowest_empty_state_shares": {"O": 0.35, "Si": 0.01, "Hf": 0.07, "Lu": 0.04, "Tl": 0.53}, "threshold_shift_V": -0.471, "largest_force_left_eV_per_angstrom": 0.108, "dopants": {"Lu": {"effective_coordination_number": 5.72, "oxygen_bond_angstrom": 2.239, "share_of_its_oxygens_on_Si": 0.36, "share_of_its_oxygens_on_Hf": 0.73}, "Tl": {"effective_coordination_number": 4.15, "oxygen_bond_angstrom": 2.703, "share_of_its_oxygens_on_Si": 0.41, "share_of_its_oxygens_on_Hf": 0.62}}, "Si_O_Si_bridges": 43, "oxygens_on_one_Si": 9, "O_O_bonds": 0}, "structure_from_the_learned_potentials": {"cell_angstrom": [10.5, 10.5, 29.0], "elements": "O Si O O O Si Si Si Si O O Si O O Si O O Si O O O Si O O O O O Si Si Si O O O O O Si O Si O Si O O O Si Si O O O Si Si O O Si O Si O O O O O O Si O O Si O O O O O O Si Hf O O Hf O Hf O Hf O O Hf O Hf O O O O O Hf Hf Hf O O Hf O O O Hf O Hf O Hf O O O O Hf Hf Hf Hf O Hf O O O Hf O O O O O Hf O Hf O O O O Hf O O O O Hf O O O O O Hf O O Lu Tl O Tl O O Tl O O Tl Tl O Lu Tl", "tags": "00010110100001111010110111100011010001011100000110011110100001100101011122221121112222111111222122112222111122111222211221212211111221112122221111111111111111", "positions_angstrom": [[9.705, 2.914, 5.204], [5.353, 4.503, 6.615], [2.316, 9.972, 5.729], [6.183, 3.486, 10.494], [0.91, 6.389, 7.544], [9.367, 6.14, 11.675], [6.052, 8.756, 14.278], [0.956, 6.766, 5.945], [1.705, 7.187, 11.592], [6.154, 0.969, 7.81], [7.594, 1.298, 5.642], [10.492, 2.656, 8.354], [0.578, 3.699, 7.259], [7.616, 8.441, 10.323], [4.862, 2.59, 10.97], [1.597, 7.296, 9.964], [2.253, 10.051, 10.171], [9.18, 1.547, 5.98], [5.497, 10.046, 9.831], [6.654, 5.392, 6.235], [1.144, 3.596, 11.612], [1.833, 9.717, 13.428], [1.204, 1.643, 8.732], [9.132, 1.04, 14.254], [8.305, 7.084, 12.474], [3.095, 0.157, 13.748], [9.244, 4.547, 11.969], [7.882, 5.614, 7.241], [3.874, 9.891, 6.265], [2.011, 6.292, 8.73], [0.254, 6.76, 12.181], [6.466, 6.122, 9.962], [5.508, 2.968, 6.098], [2.592, 5.848, 11.896], [10.183, 0.298, 5.631], [0.75, 9.684, 6.194], [4.953, 0.424, 5.563], [7.765, 7.053, 9.524], [9.308, 1.839, 7.579], [2.383, 4.468, 11.04], [0.634, 0.057, 12.73], [3.749, 3.724, 11.274], [0.666, 5.363, 5.122], [6.073, 1.426, 6.245], [3.725, 6.947, 6.428], [9.153, 5.271, 6.396], [5.13, 4.514, 8.236], [2.152, 4.846, 9.459], [10.076, 3.298, 11.292], [10.303, 4.247, 5.937], [4.221, 5.457, 5.97], [9.923, 3.341, 9.682], [1.588, 0.088, 8.917], [8.65, 9.836, 12.301], [6.32, 4.599, 9.35], [3.804, 10.355, 7.829], [9.551, 1.879, 11.809], [2.442, 7.147, 5.492], [4.506, 8.368, 6.19], [0.769, 9.697, 7.827], [0.193, 8.203, 5.728], [7.746, 8.564, 11.936], [7.421, 8.571, 15.18], [7.91, 7.113, 7.891], [4.909, 0.551, 8.779], [2.208, 8.436, 12.457], [7.689, 4.542, 8.462], [4.339, 1.846, 9.612], [3.37, 6.848, 8.024], [5.876, 10.358, 14.399], [9.137, 6.372, 10.091], [9.614, 0.583, 12.811], [0.888, 6.544, 23.439], [0.88, 2.542, 21.871], [0.888, 5.067, 22.055], [4.386, 1.29, 23.452], [9.388, 8.686, 20.197], [4.444, 7.647, 19.75], [2.638, 5.393, 23.872], [1.036, 8.019, 19.454], [7.818, 3.416, 17.769], [6.299, 8.539, 12.671], [6.136, 3.953, 22.345], [6.138, 0.142, 23.878], [0.885, 1.287, 23.451], [7.884, 10.32, 22.057], [10.188, 6.319, 19.465], [1.361, 7.984, 17.411], [2.709, 3.814, 20.269], [1.536, 3.884, 17.718], [6.217, 3.727, 16.7], [4.534, 2.884, 19.765], [7.887, 6.543, 23.442], [4.383, 7.791, 21.864], [0.886, 10.322, 22.05], [7.907, 2.759, 19.669], [2.635, 2.584, 23.826], [7.882, 2.543, 21.866], [4.555, 8.456, 17.904], [8.773, 9.809, 18.501], [6.139, 7.833, 23.819], [7.886, 1.292, 23.45], [4.387, 10.318, 22.063], [2.636, 3.952, 22.35], [0.373, 9.836, 18.635], [6.229, 3.907, 20.277], [4.991, 7.785, 14.951], [9.653, 3.829, 20.167], [6.136, 9.205, 22.347], [9.635, 9.208, 22.336], [5.108, 10.5, 18.403], [4.557, 1.421, 14.311], [8.797, 1.044, 19.374], [4.387, 6.538, 23.447], [2.63, 7.836, 23.817], [9.629, 2.588, 23.828], [7.882, 7.793, 21.857], [1.128, 4.766, 19.421], [3.527, 1.344, 18.899], [9.637, 5.398, 23.869], [4.386, 5.067, 22.056], [6.38, 5.568, 16.146], [9.637, 7.838, 23.807], [3.021, 2.325, 16.996], [4.383, 2.539, 21.866], [2.635, 9.204, 22.342], [5.088, 1.893, 12.393], [1.236, 9.046, 14.791], [9.394, 10.042, 16.565], [5.69, 9.251, 20.118], [8.245, 6.956, 19.867], [9.638, 0.144, 23.867], [6.137, 5.392, 23.87], [6.903, 10.141, 17.516], [6.073, 1.562, 19.318], [0.854, 9.813, 16.614], [2.632, 0.141, 23.87], [4.38, 0.815, 16.567], [7.886, 5.07, 22.054], [0.889, 7.792, 21.853], [6.133, 2.584, 23.821], [9.634, 3.955, 22.351], [1.421, 1.207, 16.557], [4.548, 3.633, 17.84], [6.318, 7.54, 16.958], [0.935, 1.486, 19.655], [8.215, 7.783, 18.071], [2.779, 6.551, 16.155], [6.226, 6.656, 19.369], [2.709, 8.92, 20.2], [4.378, 8.328, 10.588], [6.389, 2.327, 15.3], [3.576, 2.952, 15.193], [5.225, 5.59, 13.496], [10.251, 3.131, 15.895], [2.414, 6.405, 19.414], [7.584, 0.442, 15.554], [9.468, 7.133, 15.288]]}, "structure_after_r2SCAN": {"cell_angstrom": [10.5, 10.5, 29.0], "elements": "O Si O O O Si Si Si Si O O Si O O Si O O Si O O O Si O O O O O Si Si Si O O O O O Si O Si O Si O O O Si Si O O O Si Si O O Si O Si O O O O O O Si O O Si O O O O O O Si Hf O O Hf O Hf O Hf O O Hf O Hf O O O O O Hf Hf Hf O O Hf O O O Hf O Hf O Hf O O O O Hf Hf Hf Hf O Hf O O O Hf O O O O O Hf O Hf O O O O Hf O O O O Hf O O O O O Hf O O Lu Tl O Tl O O Tl O O Tl Tl O Lu Tl", "tags": "00010110100001111010110111100011010001011100000110011110100001100101011122221121112222111111222122112222111122111222211221212211111221112122221111111111111111", "positions_angstrom": [[9.705, 2.914, 5.204], [5.353, 4.503, 6.615], [2.316, 9.972, 5.729], [6.194, 3.466, 10.47], [0.91, 6.389, 7.544], [9.357, 6.152, 11.669], [5.942, 8.738, 14.156], [0.956, 6.766, 5.945], [1.687, 7.178, 11.582], [6.154, 0.969, 7.81], [7.594, 1.298, 5.642], [10.492, 2.656, 8.354], [0.578, 3.699, 7.259], [7.638, 8.449, 10.273], [4.857, 2.588, 10.925], [1.574, 7.288, 9.955], [2.247, 10.056, 10.175], [9.18, 1.547, 5.98], [5.488, 10.061, 9.844], [6.654, 5.392, 6.235], [1.144, 3.56, 11.582], [1.762, 9.709, 13.35], [1.204, 1.643, 8.732], [9.106, 1.048, 14.2], [8.275, 7.095, 12.437], [2.979, 0.2, 13.662], [9.261, 4.557, 11.969], [7.882, 5.614, 7.241], [3.874, 9.891, 6.265], [2.011, 6.292, 8.73], [0.233, 6.79, 12.177], [6.478, 6.118, 9.962], [5.508, 2.968, 6.098], [2.548, 5.825, 11.886], [10.183, 0.298, 5.631], [0.75, 9.684, 6.194], [4.953, 0.424, 5.563], [7.778, 7.042, 9.518], [9.308, 1.839, 7.579], [2.373, 4.454, 11.016], [0.548, -0.008, 12.609], [3.757, 3.739, 11.218], [0.666, 5.363, 5.122], [6.073, 1.426, 6.245], [3.725, 6.947, 6.428], [9.153, 5.271, 6.396], [5.13, 4.514, 8.236], [2.135, 4.84, 9.439], [10.067, 3.3, 11.274], [10.303, 4.247, 5.937], [4.221, 5.457, 5.97], [9.916, 3.362, 9.664], [1.575, 0.088, 8.925], [8.539, 9.867, 12.273], [6.321, 4.597, 9.348], [3.804, 10.355, 7.829], [9.514, 1.882, 11.756], [2.442, 7.147, 5.492], [4.506, 8.368, 6.19], [0.769, 9.697, 7.827], [0.193, 8.203, 5.728], [7.698, 8.562, 11.89], [7.306, 8.559, 15.059], [7.91, 7.113, 7.891], [4.909, 0.551, 8.779], [2.225, 8.429, 12.416], [7.689, 4.542, 8.462], [4.322, 1.859, 9.564], [3.37, 6.848, 8.024], [5.761, 10.335, 14.267], [9.148, 6.359, 10.078], [9.556, 0.58, 12.751], [0.7, 6.536, 23.28], [0.691, 2.534, 21.712], [0.699, 5.059, 21.896], [4.198, 1.282, 23.292], [9.198, 8.682, 20.041], [4.255, 7.64, 19.597], [2.449, 5.386, 23.712], [0.856, 8.01, 19.316], [7.649, 3.4, 17.622], [6.223, 8.502, 12.556], [5.947, 3.945, 22.186], [5.949, 0.134, 23.718], [0.696, 1.279, 23.292], [7.695, 10.313, 21.898], [10.007, 6.308, 19.325], [1.125, 7.946, 17.265], [2.533, 3.822, 20.107], [1.385, 3.914, 17.545], [6.057, 3.707, 16.56], [4.352, 2.876, 19.615], [7.698, 6.535, 23.283], [4.194, 7.783, 21.704], [0.698, 10.314, 21.89], [7.717, 2.743, 19.524], [2.446, 2.576, 23.666], [7.693, 2.536, 21.706], [4.362, 8.442, 17.749], [8.619, 9.794, 18.352], [5.95, 7.825, 23.66], [7.697, 1.284, 23.29], [4.198, 10.31, 21.903], [2.448, 3.944, 22.19], [0.232, 9.838, 18.511], [6.041, 3.899, 20.122], [4.874, 7.781, 14.831], [9.446, 3.83, 20.007], [5.947, 9.197, 22.188], [9.447, 9.2, 22.176], [4.941, 10.5, 18.251], [4.468, 1.426, 14.231], [8.615, 1.034, 19.213], [4.198, 6.53, 23.287], [2.441, 7.828, 23.657], [9.44, 2.58, 23.668], [7.693, 7.785, 21.697], [0.946, 4.751, 19.26], [3.344, 1.343, 18.732], [9.449, 5.39, 23.71], [4.197, 5.059, 21.897], [6.249, 5.552, 16.027], [9.448, 7.831, 23.647], [2.865, 2.359, 16.838], [4.194, 2.532, 21.707], [2.446, 9.196, 22.182], [5.062, 1.872, 12.331], [1.148, 9.044, 14.702], [9.263, 10.019, 16.43], [5.495, 9.254, 19.957], [8.076, 6.942, 19.716], [9.449, 0.136, 23.708], [5.948, 5.384, 23.711], [6.744, 10.129, 17.374], [5.893, 1.549, 19.173], [0.717, 9.833, 16.498], [2.443, 0.134, 23.711], [4.233, 0.838, 16.406], [7.697, 5.063, 21.895], [0.7, 7.785, 21.694], [5.944, 2.576, 23.661], [9.446, 3.947, 22.191], [1.273, 1.229, 16.39], [4.389, 3.643, 17.701], [6.151, 7.537, 16.832], [0.727, 1.526, 19.465], [8.057, 7.769, 17.917], [2.646, 6.513, 16.175], [6.052, 6.671, 19.216], [2.534, 8.91, 20.04], [4.375, 8.289, 10.515], [6.302, 2.298, 15.18], [3.5, 3.001, 15.066], [5.081, 5.537, 13.547], [10.087, 3.136, 15.699], [2.233, 6.401, 19.254], [7.48, 0.411, 15.42], [9.369, 7.127, 15.281]]}, "run_times": ["melt and quench of 2 cells with the learned potential PET-MAD, 64 runs (158 atoms): 1,978 to 5,809 s each on 4 vCPUs (AMD EPYC, Intel Xeon).", "r²SCAN relaxation, 126 runs (158 atoms): 113 to 1,008 s each on 16 vCPUs (AMD EPYC, Intel Xeon).", "HSE06 single point, 3 runs (158 atoms): 393 to 486 s each on 16 vCPUs (AMD EPYC)."]}